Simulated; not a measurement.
{"formula": "NaPr(SeO4)2", "space_group": "P-1", "property": "orbital make-up of the electronic states", "method": {"name": "r²SCAN, with Löwdin's projections of the states", "program": "our DFT code", "known_error": "In our tests on 61 crystals, our DFT code and VASP agreed within 0.05 eV on a centre and 1 point on a share nine times in ten, but another choice of orbitals often changes a share by 10 to 60% of itself, and typically moves a centre by 0.1 eV, or by 0.3 for an early metal's d and 0.7 for a metal's p."}, "notes": ["Our DFT code projects the states on free atoms' orbitals, made orthogonal by Löwdin's method, and our own script averages over energy, so counts and shares are approximate.", "A shell's centre is the mean energy of the middle 80% of its filled states, over all its element's atoms, and its marks are the means around their 10% and 90% points. Its count includes its share of the bonds, so a formally empty shell has one too.", "What a shell has below the lowest energy that is counted, as in the 2s bands of N, O and F, is left out, so its count can be short.", "Energies are from the valence-band top, and states are counted down to −12 eV. A shell may have gaps between its marks, so its centre is a mean and needn't be a level. Weight in a distant band can pull a mark far out, and the centre too.", "The shares of the highest filled and the lowest empty state are means over any states that are degenerate with them. Those within 0.3 eV can differ, since a flatter band nearby can outweigh that state.", "The d shell of Pr is wide enough to take in part of the neighbours' states, so its weight in the filled states can be too high.", "These states are calculated without spin–orbit coupling, which would split Se 4p.", "The remaining notes are on the crystal's structure and ground state.", "Pr is calculated as trivalent, with its 4f electrons held in the core, so their moment and levels are left out. Its PAW file is pslibrary's, regenerated with an added f projector that was set by agreement with VASP.", "Pr's filled 4f level can really lie above the anions' bands, and narrow the gap greatly.", "The gap in r²SCAN is usually too narrow, unless a real 4f level lies inside it."], "caution": "Some of these results are doubtful; see the notes after them.", "values": {"filled_shells": {"Pr 5d": {"electrons_per_atom": 1.1, "centre_eV": -3.12, "lower_mark_eV": -6.6, "upper_mark_eV": -1.0}, "Se 4p": {"electrons_per_atom": 1.4, "centre_eV": -5.26, "lower_mark_eV": -5.7, "upper_mark_eV": -4.0}, "O 2p": {"electrons_per_atom": 4.9, "centre_eV": -2.14, "lower_mark_eV": -5.6, "upper_mark_eV": -0.4}}, "shares_within_0.3_eV_of_the_valence_band_top_percent": {"O 2p": 98, "Pr 5d": 1, "the rest": 1}, "shares_within_0.3_eV_of_the_conduction_band_bottom_percent": {"O 2p": 32, "Pr 5d": 2, "the rest": 66}, "shares_of_the_highest_filled_state_percent": {"O 2p": 99, "the rest": 1}, "shares_of_the_lowest_empty_state_percent": {"O 2p": 29, "Pr 5d": 1, "the rest": 70}}, "structure": {"cell": {"a": 6.611, "b": 7.158, "c": 7.382, "alpha": 80.85, "beta": 82.91, "gamma": 89.58}, "sites": [["Na", "2i", 0.0723, 0.1915, 0.2171], ["Pr", "2i", 0.3566, 0.694, 0.3009], ["Se", "2i", 0.1339, 0.3146, 0.7162], ["Se", "2i", 0.4274, 0.7856, 0.7883], ["O", "2i", 0.0058, 0.8534, 0.3381], ["O", "2i", 0.0327, 0.5161, 0.2613], ["O", "2i", 0.2575, 0.2443, 0.8932], ["O", "2i", 0.2725, 0.7972, 0.9784], ["O", "2i", 0.2859, 0.7865, 0.6201], ["O", "2i", 0.3213, 0.3871, 0.5481], ["O", "2i", 0.4096, 0.0356, 0.2593], ["O", "2i", 0.4358, 0.4052, 0.1812]], "relaxed_in": "r²SCAN", "starting_structure": "a calculated one from the Materials Project"}, "ground_state": {"method": "r²SCAN", "program": "our DFT code", "energy_above_hull_meV_per_atom": 0, "magnetic_order_without_4f_moments": "none"}, "notes_on_the_results": {"notes": ["The rest of the states lies in shells that aren't named, such as most elements' outer s, or in no orbital, as between the atoms. At the conduction-band bottom it is so large that the named shells are a poor description. Most metals' empty p shells aren't projected on, so their neighbours' counts and shares take in part of that weight."]}, "run_times": {"this_property": ["Our DFT code, r²SCAN single point with density of states (24 atoms, 4×4×4 k-mesh, 576-point k-mesh for the density of states): 77 s on 16 vCPUs (AMD EPYC)."]}}